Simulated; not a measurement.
{"material": "P-62m TaN(10-11) on Pm-3m YMg(110)", "family": "joints between two conductors", "design": {"substrate": "YMg", "film": "TaN", "fit": 1}, "method": "One abrupt interface between two stoichiometric slabs in vacuum, at 0 K, with the film strained to the substrate. Indices are on the axes of each space group's standard setting. Each crystal was relaxed beforehand in r²SCAN+rVV10 in VASP. The learned potential PET-MAD ranked its faces and endings, and with D3 chose the arrangement, and but for magnetic metals and some other magnets set the film's thinning and inner displacements and each slab's far face, which DFT holds as they are. r²SCAN+rVV10 in our DFT code (PAW, 480 eV, dipole correction) relaxed up to 6 Å on each side of the interface, and the same atoms of each slab alone, for up to three pairs of endings. The values are those of the pair with the highest work of separation less the cost of its two cuts, which is the potential's less what the bare slabs gain in DFT.", "check_against_measurements": {"summary": "The works were compared with published values for 30 pairs. The 6 pairs of solid elements, whose values rest on estimated surface energies, were 0.27 J/m² off (root mean square), but the 24 of a metal on a carbide, nitride or boride, mostly measured as liquid drops and then raised by 28% (the median by which the solid metals' calculated surface energies exceed their liquids' measured surface tensions), were 1.3 J/m² too high on average, and their differences hardly beat predicting none (1.15 against 1.26 J/m²). The work functions of 41 faces, nearly all of elements, were 0.31 eV off, and 0.11 eV too low on average. Works between other compounds, and the distance, are unchecked. About a fifth of the library was added after this comparison: most of its magnets, ordered alloys and semimetals, every crystal of over 24 atoms, and those with Pr, Nd or a noble gas.", "properties": {"work of separation": {"bar": "missed, with an error in a change of 1.18 J/m², against a bar of 0.45 and 1.44 for predicting no change", "least_change_taken_as_resolved": "1.45 J/m²"}, "contact potential": {"bar": "missed, with an error in a change of 0.41 eV, against a bar of 0.30 and 0.82 for predicting no change", "least_change_taken_as_resolved": "0.45 eV"}}}, "warnings": ["Nothing tests how far the two crystals would react in time, or whether this interface could be grown. Other faces, endings or oxygen contents can give very different values."], "substrate": {"formula": "YMg", "space_group": "Pm-3m", "lattice_lengths_A": [3.802, 3.802, 3.802], "face": "(110)", "cells_in_the_ending": 1, "outer_planes_before_relaxing": "YMg, YMg at 2.7 Å", "on_the_relaxed_bare_face": "each element's outermost atom lies at a depth of 0.0 Å for Mg and 0.2 Å for Y", "bare_work_function_eV": 3.72}, "film": {"formula": "TaN", "space_group": "P-62m", "lattice_lengths_A": [5.193, 5.193, 2.905], "face": "(10-11)", "cells_in_the_ending": 1, "outer_planes_before_relaxing": "N, Ta at 0.6 Å, TaN at 1.0 Å, Ta at 1.4 Å", "on_the_relaxed_bare_face": "each element's outermost atom lies at a depth of 0.0 Å for N and 0.6 Å for Ta", "note": "The lattice lengths are the unstrained crystal's, and the bare levels the strained film's.", "bare_work_function_eV": 4.11}, "fit": "3 cells of TaN(10-11) on 4 of YMg(110), with [01-1-1] along [1-12], in 81.8 Å² and 130 atoms; the film is strained by +0.4% and −2.4% in the plane and +0.8% along its normal", "values": {"work_of_separation_J_per_m2": 3.03, "shortest_distance_across_A": 2.17, "contact_potential_eV": 0.39}, "standard_errors": {}, "definitions": {"work_of_separation_J_per_m2": "The energy to part the interface into two relaxed slabs, with the film still strained.", "shortest_distance_across_A": "The shortest distance between an atom of the substrate and one of the film.", "contact_potential_eV": "The film's work function less the substrate's, on the bare faces that join."}, "search": ["the learned potential PET-MAD, with D3's dispersion, relaxed 32 placings, and has a work of separation of 3.05 J/m² for this one", "YMg ends, before relaxing and in one cell of its face, in YMg, YMg at 2.7 Å", "TaN ends, before relaxing and in one cell of its face, in N, Ta at 0.6 Å, TaN at 1.0 Å, Ta at 1.4 Å"], "other_endings": [], "bonding": "shortest distance across 2.17 Å (N–Y, the film's atom first); contacts within 1.17 times their covalent radii and 0.7 Å of both atoms' shortest: N–Y 7.3 per nm² at 2.17–2.51 Å, Ta–Mg 11.0 per nm² at 2.84–3.55 Å", "structure": {"cell_A": [[7.605, 5.377, 0.0], [-7.605, 5.377, 0.0], [0.0, 0.0, 38.4]], "symbols": "Y Mg Y Mg Y Mg Y Mg Y Mg Y Mg Y Mg Y Mg Y Mg Y Mg Y Mg Y Mg Y Mg Y Mg Y Mg Y Mg Y Mg Y Mg Y Mg Y Mg N Ta Ta N Ta N N Ta Ta N Ta N N Ta Ta N Ta N N Ta Ta N Ta N N Ta Ta N Ta N N Ta Ta N Ta N N Ta Ta N Ta N N Ta Ta N Ta N N Ta Ta N Ta N N Ta Ta N Ta N N Ta Ta N Ta N N Ta Ta N Ta N N Ta Ta N Ta N N Ta Ta N Ta N N Ta Ta N Ta N", "substrate_atoms": 40, "positions_from_the_learned_potential_A": [[-3.8, 5.37, 7.26], [-1.9, 8.06, 7.1], [3.8, 2.69, 9.77], [-1.9, 5.38, 9.86], [-3.8, 5.38, 12.49], [-1.9, 8.07, 12.49], [-3.76, 8.09, 15.07], [-1.92, 5.4, 15.19], [-3.35, 5.13, 18.25], [-2.44, 8.03, 18.12], [-0.0, 10.74, 7.26], [1.9, 2.68, 7.1], [-0.0, 2.69, 9.77], [-5.7, 5.38, 9.86], [-0.0, 0.0, 12.49], [1.9, 2.69, 12.49], [-0.01, 2.75, 15.0], [-5.69, 5.42, 15.34], [-0.26, 10.48, 18.2], [1.81, 2.3, 17.46], [-0.0, 5.37, 7.26], [1.9, 8.06, 7.1], [-0.0, 8.06, 9.77], [1.9, 5.38, 9.86], [-0.0, 5.38, 12.49], [1.9, 8.07, 12.49], [-0.02, 8.1, 15.26], [1.87, 5.41, 15.02], [0.05, 5.67, 17.76], [1.94, 8.2, 18.16], [3.8, 5.37, 7.26], [-1.9, 2.68, 7.1], [3.8, 8.06, 9.77], [5.7, 5.38, 9.86], [3.8, 5.38, 12.49], [-1.9, 2.69, 12.49], [-3.8, 2.71, 15.27], [5.76, 5.45, 15.19], [3.6, 5.36, 17.73], [-1.35, 2.7, 17.89], [-1.41, 9.32, 31.3], [-0.48, 7.68, 30.68], [2.05, 5.45, 30.4], [4.04, 5.62, 30.48], [2.06, 8.98, 30.0], [1.12, 7.02, 29.44], [-1.43, 7.87, 28.9], [-0.46, 6.04, 28.35], [-0.47, 9.39, 27.96], [1.54, 9.37, 27.95], [2.07, 7.32, 27.54], [1.1, 5.49, 26.98], [3.63, 6.31, 26.45], [-5.52, 4.48, 25.9], [-0.48, 7.8, 25.49], [1.52, 7.8, 25.48], [2.08, 5.76, 25.08], [-1.43, 9.3, 24.52], [3.64, 4.76, 23.99], [2.08, 8.28, 23.44], [-0.5, 6.24, 22.99], [1.51, 6.23, 23.03], [-0.43, 9.57, 22.61], [-1.43, 7.79, 22.07], [1.14, 8.55, 21.56], [2.06, 6.62, 20.96], [4.74, 4.69, 20.58], [-0.83, 10.07, 20.54], [-0.39, 7.95, 20.21], [3.67, 6.16, 19.74], [-3.94, 3.94, 31.3], [-3.01, 2.31, 30.68], [7.12, 5.45, 30.4], [-6.1, 5.62, 30.48], [-0.48, 3.6, 30.0], [-1.41, 1.64, 29.44], [3.64, 7.87, 28.9], [4.61, 6.04, 28.35], [-3.0, 4.02, 27.96], [-0.99, 3.99, 27.95], [-0.46, 1.94, 27.54], [6.17, 5.49, 26.98], [1.1, 0.94, 26.45], [-0.45, 4.48, 25.9], [-3.01, 2.43, 25.49], [-1.02, 2.42, 25.48], [-0.45, 0.38, 25.08], [-3.97, 3.92, 24.52], [-6.49, 4.75, 24.0], [-0.46, 2.92, 23.43], [4.63, 6.24, 23.03], [-0.96, 0.86, 23.02], [-3.01, 4.19, 22.6], [3.63, 7.72, 22.08], [-1.44, 3.18, 21.54], [-0.42, 1.34, 20.96], [-5.59, 4.75, 20.58], [-3.58, 4.66, 20.56], [-2.99, 2.53, 20.22], [1.18, 0.96, 19.51], [1.13, 3.94, 31.3], [2.06, 2.31, 30.68], [-3.02, 5.45, 30.4], [-1.03, 5.62, 30.48], [4.59, 3.6, 30.0], [-3.95, 7.02, 29.44], [1.1, 2.49, 28.9], [-5.53, 6.04, 28.35], [2.07, 4.02, 27.96], [4.08, 3.99, 27.95], [-3.0, 7.32, 27.54], [-3.97, 5.49, 26.98], [-1.44, 6.31, 26.45], [4.62, 4.48, 25.9], [2.06, 2.43, 25.49], [-3.55, 7.8, 25.48], [-2.99, 5.75, 25.08], [1.1, 3.92, 24.53], [-1.44, 4.74, 23.98], [-2.99, 8.3, 23.43], [-5.55, 6.25, 23.01], [-3.54, 6.24, 23.02], [2.07, 4.2, 22.63], [1.11, 2.4, 22.07], [3.67, 3.23, 21.54], [-2.95, 6.71, 20.97], [-0.54, 4.74, 20.58], [1.45, 4.63, 20.56], [2.14, 2.64, 20.23], [-1.5, 6.29, 19.42]], "relaxed_positions_A": [[-3.8, 5.37, 7.26], [-1.9, 8.06, 7.1], [3.8, 2.69, 9.77], [-1.9, 5.38, 9.86], [-3.8, 5.38, 12.49], [-1.9, 8.07, 12.49], [-3.77, 8.12, 15.05], [-1.95, 5.42, 15.17], [-3.37, 5.13, 18.24], [-2.5, 8.07, 18.16], [-0.0, 10.74, 7.26], [1.9, 2.68, 7.1], [-0.0, 2.69, 9.77], [-5.7, 5.38, 9.86], [0.0, 0.0, 12.49], [1.9, 2.69, 12.49], [0.0, 2.8, 14.97], [-5.72, 5.45, 15.35], [-0.26, 10.5, 18.23], [1.81, 2.36, 17.43], [-0.0, 5.37, 7.26], [1.9, 8.06, 7.1], [-0.0, 8.06, 9.77], [1.9, 5.38, 9.86], [0.0, 5.38, 12.49], [1.9, 8.07, 12.49], [-0.05, 8.12, 15.26], [1.87, 5.46, 15.02], [-0.03, 5.7, 17.71], [1.92, 8.2, 18.15], [3.8, 5.37, 7.26], [-1.9, 2.68, 7.1], [3.8, 8.06, 9.77], [5.7, 5.38, 9.86], [3.8, 5.38, 12.49], [-1.9, 2.69, 12.49], [-3.82, 2.75, 15.27], [5.73, 5.49, 15.19], [3.54, 5.43, 17.7], [-1.41, 2.68, 17.8], [-1.37, 9.28, 31.3], [-0.44, 7.65, 30.69], [2.09, 5.41, 30.41], [4.08, 5.59, 30.49], [2.1, 8.95, 30.01], [1.16, 6.99, 29.45], [-1.39, 7.83, 28.91], [-0.42, 6.0, 28.36], [-0.43, 9.36, 27.97], [1.58, 9.34, 27.95], [2.11, 7.28, 27.55], [1.14, 5.46, 26.99], [3.67, 6.28, 26.46], [-5.48, 4.45, 25.9], [-0.44, 7.77, 25.49], [1.56, 7.77, 25.49], [2.12, 5.72, 25.08], [-1.41, 9.26, 24.53], [3.67, 4.71, 24.01], [2.11, 8.24, 23.44], [-0.45, 6.21, 23.03], [1.57, 6.19, 23.05], [-0.41, 9.53, 22.61], [-1.41, 7.72, 22.08], [1.15, 8.51, 21.57], [2.08, 6.59, 20.98], [4.71, 4.65, 20.6], [-0.88, 10.02, 20.59], [-0.39, 7.91, 20.22], [3.67, 6.15, 19.75], [-3.9, 3.91, 31.3], [-2.97, 2.27, 30.69], [7.16, 5.41, 30.41], [-6.06, 5.59, 30.49], [-0.44, 3.57, 30.01], [-1.37, 1.61, 29.45], [3.68, 7.83, 28.91], [4.65, 6.0, 28.36], [-2.96, 3.98, 27.97], [-0.95, 3.96, 27.95], [-0.42, 1.91, 27.55], [6.21, 5.46, 26.99], [1.14, 0.9, 26.46], [-0.41, 4.45, 25.9], [-2.97, 2.39, 25.49], [-0.98, 2.39, 25.49], [-0.41, 0.34, 25.08], [-3.94, 3.88, 24.52], [-6.47, 4.7, 24.01], [-0.43, 2.87, 23.44], [4.64, 6.21, 23.04], [-0.94, 0.82, 23.05], [-2.97, 4.15, 22.59], [3.65, 7.68, 22.08], [-1.4, 3.15, 21.54], [-0.42, 1.29, 21.0], [-5.54, 4.68, 20.6], [-3.53, 4.62, 20.57], [-2.96, 2.49, 20.2], [1.17, 0.88, 19.62], [1.17, 3.91, 31.3], [2.1, 2.27, 30.69], [-2.98, 5.41, 30.41], [-0.99, 5.59, 30.49], [4.63, 3.57, 30.01], [-3.91, 6.99, 29.45], [1.14, 2.46, 28.91], [-5.49, 6.0, 28.36], [2.11, 3.98, 27.97], [4.12, 3.96, 27.95], [-2.96, 7.28, 27.55], [-3.93, 5.46, 26.99], [-1.4, 6.28, 26.46], [4.66, 4.45, 25.9], [2.1, 2.39, 25.49], [-3.51, 7.77, 25.49], [-2.95, 5.72, 25.08], [1.12, 3.89, 24.53], [-1.41, 4.7, 23.99], [-2.95, 8.25, 23.45], [-5.51, 6.21, 23.04], [-3.49, 6.19, 23.05], [2.11, 4.15, 22.63], [1.12, 2.33, 22.09], [3.69, 3.16, 21.58], [-2.95, 6.65, 21.0], [-0.47, 4.68, 20.57], [1.52, 4.59, 20.62], [2.16, 2.56, 20.24], [-1.48, 6.22, 19.49]], "largest_force_eV_per_A": 0.035}, "run_times": ["structure search with the learned potential PET-MAD and D3 (130 atoms): 148 s on 16 vCPUs (AMD EPYC).", "r²SCAN+rVV10 relaxation of a slab in our DFT code, 3 runs (40 to 130 atoms): 22 to 392 s each on 16 vCPUs (AMD EPYC, Intel Xeon).", "r²SCAN+rVV10 single point of a slab in our DFT code, 3 runs (40 to 130 atoms): 29 to 248 s each on 16 vCPUs (AMD EPYC, Intel Xeon)."]}